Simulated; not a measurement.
{"formula": "Zn4SeS3", "space_group": "P-43m", "property": "a dopant's or impurity's charge states, levels and formation energy", "of": {"defect": "Te on S's site"}, "series": ["Guests on S's site in Zn4SeS3 (P-43m)", "Te on S's site in different crystals"], "results": {"r²SCAN": {"method": {"name": "r²SCAN supercell at one k-point, searched from several starting structures in PBEsol, corrected for its size, and set against HSE06's band edges, with the energies of the states that are stable or nearly so from a larger supercell of 96 atoms", "program": "VASP 6.6.1 for the supercells and the alignment of the band edges, and our DFT code for the host's permittivities, gap in HSE06 and competing phases, with our own scripts for the search, the relaxations and the size correction", "known_error": "As it's run here, against 16 measured levels of s and p elements on a site (12 in Si or Ge), this method was 0.09 eV off on average, or 7% of the gap (34% at worst), where guessing mid-gap is 31% off. That passed our mark. It gave no value for 2 more. The tests of the method as it's run here weren't blind: the calculation, and our rules for which values count, were refined after results on those cases had been seen, though nothing was fitted to them. Localised holes have come out as much as 0.8 eV too deep, which for Zn in Ga₂O₃ was 108% of the measured depth. Formation energies were checked only for 8 interstitial 3d metals in Si, and were 0.43 eV (16%) from measured ones on average, and mostly too low.", "formation_energies": "They are VASP's, all raised by 0.04 eV, which is our DFT code's difference from it on single points at a charge of 0, each with its own elements. That is because VASP's PAW files here are lighter."}, "values": {"host_band_gap_in_HSE06_eV": 3.03, "stable_charges": [1, 0], "further_charges_may_be_stable": true, "transition_levels": [{"charges": "+1/0", "rests_on": "the carrier's orbital in the distorted cell without it, which avoids self-interaction", "above_valence_band_eV": 0.17, "below_conduction_band_eV": 2.86}], "formation_energy_with_fermi_level_at_valence_band_top_eV": {"+1": 0.19, "0": 0.36}, "formation_energy_with_fermi_level_in_mid_gap_eV": null, "growth_for_these_energies": {"favours_the_defect": "most", "chemical_potentials_from_elements_at_0_K_eV": {"Te": 0.0, "S": -0.83}, "in_equilibrium_with": ["the phases into which the crystal would decompose, in its place", "solid ZnTe from the Materials Project", "solid ZnS from the Materials Project"]}, "unpaired_electrons": {"+1": 1, "0": 0}}, "bader_charges": {"method": "Bader's partition of r²SCAN's density in our DFT code, on VASP's structures and spins, in units of e. They are usually much smaller than formal charges.", "by_the_cell's_charge": {"0": {"atom_that_it_replaces": -0.97, "nearest_neighbours": [{"element": "Zn", "count": 4, "mean_charge": 0.84, "in_the_perfect_crystal": 0.93}]}}}, "second_code": {"method": "Our DFT code repeated the stable states in r²SCAN as single points on VASP's structures and spins, with its own PAW files and its own energies of the elements. It then searched each for a lower electronic state, with the spin free and the atoms held. The structures, the band edges, any change in a larger supercell and any hydrogen-like estimate are taken from the first calculation, so those aren't checked. For a localised carrier only the closed shell at its structure was repeated, since its energy is taken from that.", "levels_above_valence_band": {"(+1/0)": {"VASP_eV": 0.17, "dft_eV": 0.16, "difference_as_percent_of_the_gap": -0.3}}, "search_by_charge": {"0": "It found no state more than 0.05 eV lower."}}}, "HSE06": {"method": {"name": "HSE06 supercell at one k-point, with the atoms relaxed from where r²SCAN left them after a search in PBEsol, and corrected for its size, with r²SCAN's changes of energy in a larger supercell of 96 atoms", "program": "Our DFT code, after the semilocal runs in VASP 6.6.1, with our own scripts for the search, the relaxations and the size correction", "known_error": "As it's run here, against 18 measured levels of s and p elements on a site (13 in Si or Ge), this method was 0.08 eV off on average, or 9% of the gap (36% at worst), and mostly too high, where guessing mid-gap is 32% off. That passed our mark. The tests of the method as it's run here weren't blind: the calculation, and our rules for which values count, were refined after results on those cases had been seen, though nothing was fitted to them. It usually binds a localised hole less deeply than the study in r²SCAN does."}, "values": {"host_band_gap_eV": 3.03, "stable_charges": [1, 0], "further_charges_may_be_stable": true, "transition_levels": [{"charges": "+1/0", "above_valence_band_eV": 0.02, "below_conduction_band_eV": 3.01}]}}, "DD-RSH-CAM": {"method": {"name": "DD-RSH-CAM supercell at one k-point, with the atoms relaxed from where r²SCAN left them after a search in PBEsol, and corrected for its size, with r²SCAN's changes of energy in a larger supercell of 96 atoms", "program": "Our DFT code, after the semilocal runs in VASP 6.6.1, with our own scripts for the search, the relaxations and the size correction", "known_error": "As it's run here, against 16 measured levels of s and p elements on a site (13 in Si or Ge), this method was 0.10 eV off on average, or 10% of the gap (42% at worst), and mostly too high, where guessing mid-gap is 31% off. That passed our mark. It gave no value for 2 more. The tests of the method as it's run here weren't blind: the calculation, and our rules for which values count, were refined after results on those cases had been seen, though nothing was fitted to them. Localised holes have come out over 1 eV too deep, which for Li in MgO is over 150% of the measured depth."}, "values": {"host_band_gap_eV": 3.71, "stable_charges": [2, 1, 0], "further_charges_may_be_stable": true, "transition_levels": [{"charges": "+2/+1", "above_valence_band_eV": 0.17, "below_conduction_band_eV": 3.53}, {"charges": "+1/0", "above_valence_band_eV": 0.36, "below_conduction_band_eV": 3.35}], "capture_of_a_carrier": {"charge_before": 1, "captures": "electron", "zero_phonon_line_eV": 3.35, "relaxation_energy_eV": 0.48, "mean_phonon_energy_meV": 23, "huang_rhys_factor": 20.7, "classical_barrier_to_nonradiative_capture_eV": 4.29, "emission_peak_if_radiative_eV": 2.87, "emission_width_at_300_K_eV": 0.38}}}}, "explaining_quantities": {"about": "These are for the first supercell, and the charges that came out stable, except those whose energy is only an estimate. Each functional relaxes from the last one's structure, and stops once it's predicted to gain under 8 meV more (16 in r²SCAN, after its first step), so distances may be a few hundredths of an Å off its own minimum, or still the last one's. One k-point can split bonds that should be equal, by as much as 6% for a soft centre in a narrow gap, and so a splitting of that size doesn't show a real distortion. A guest's move off its site may be false too. Orbitals are Kohn–Sham ones at the supercell's one k-point, which misses the band edges, and count from that functional's own valence-band top with no correction for the cell's charge, so they aren't transition levels. The nearest atoms needn't all be bonded.", "host_band_edges_on_r²SCAN's_structure_with_the_mean_potentials_aligned": {"r²SCAN": {"valence_band_top_eV": 0.0, "conduction_band_bottom_eV": 2.4}, "HSE06": {"valence_band_top_eV": -0.42, "conduction_band_bottom_eV": 2.62}}, "host_static_permittivity_in_r²SCAN_principal_values": [8.8, 8.8, 8.8], "r²SCAN": {"moments_and_shares": "within VASP's atomic spheres", "nearest_atoms_of_the_replaced_atom_Å": {"Zn": [2.34, 2.34, 2.34, 2.34]}, "by_charge": {"+1": {"nearest_atoms_Å": {"Zn": [2.59, 2.62, 2.68, 2.7]}, "guest_off_its_site_Å": 0.03, "largest_move_of_a_host_atom_Å": 0.36, "percent_of_the_trapped_carrier_on_the_guest": 37}, "0": {"no_atom_moved_in_this_functional": true, "nearest_atoms_Å": {"Zn": [2.56, 2.56, 2.57, 2.57]}, "guest_off_its_site_Å": 0.0, "largest_move_of_a_host_atom_Å": 0.23, "the_cell's_moment_μB": 0, "highest_filled_orbital": {"eV": -0.18, "percent_on_the_guest": 26}, "lowest_empty_orbital": {"eV": 3.79, "percent_on_the_guest": 1}}}}, "HSE06": {"moments_and_shares": "Hirshfeld's and Voronoi's, in our DFT code", "nearest_atoms_of_the_replaced_atom_Å": {"Zn": [2.34, 2.34, 2.34, 2.34]}, "by_charge": {"+1": {"nearest_atoms_Å": {"Zn": [2.6, 2.62, 2.7, 2.72]}, "guest_off_its_site_Å": 0.04, "largest_move_of_a_host_atom_Å": 0.36, "the_cell's_moment_μB": 1, "moment_on_the_guest_μB": 0.44, "highest_filled_orbital": {"eV": -0.29, "percent_on_the_guest": 25}, "lowest_empty_orbital": {"eV": 0.48, "percent_on_the_guest": 39}}, "0": {"no_atom_moved_in_this_functional": true, "nearest_atoms_Å": {"Zn": [2.56, 2.56, 2.57, 2.57]}, "guest_off_its_site_Å": 0.0, "largest_move_of_a_host_atom_Å": 0.23, "the_cell's_moment_μB": 0, "highest_filled_orbital": {"eV": -0.14, "percent_on_the_guest": 28}, "lowest_empty_orbital": {"eV": 4.46, "percent_on_the_guest": 1}}}}, "DD-RSH-CAM": {"moments_and_shares": "Hirshfeld's and Voronoi's, in our DFT code", "nearest_atoms_of_the_replaced_atom_Å": {"Zn": [2.34, 2.34, 2.34, 2.34]}, "by_charge": {"+2": {"nearest_atoms_Å": {"Se": [2.63], "Zn": [2.68, 2.68, 2.76]}, "guest_off_its_site_Å": 0.55, "largest_move_of_a_host_atom_Å": 0.76, "the_cell's_moment_μB": 0, "highest_filled_orbital": {"eV": -0.27, "percent_on_the_guest": 29}, "lowest_empty_orbital": {"eV": 2.59, "percent_on_the_guest": 35}}, "+1": {"nearest_atoms_Å": {"Zn": [2.61, 2.64, 2.72, 2.74]}, "guest_off_its_site_Å": 0.06, "largest_move_of_a_host_atom_Å": 0.39, "the_cell's_moment_μB": 1, "moment_on_the_guest_μB": 0.48, "highest_filled_orbital": {"eV": -0.21, "percent_on_the_guest": 28}, "lowest_empty_orbital": {"eV": 1.08, "percent_on_the_guest": 42}}, "0": {"nearest_atoms_Å": {"Zn": [2.58, 2.58, 2.58, 2.58]}, "guest_off_its_site_Å": 0.0, "largest_move_of_a_host_atom_Å": 0.24, "the_cell's_moment_μB": 0, "highest_filled_orbital": {"eV": -0.04, "percent_on_the_guest": 32}, "lowest_empty_orbital": {"eV": 5.1, "percent_on_the_guest": 1}}}}}, "structure": {"host": {"relaxed_in": "r²SCAN", "relaxed_by": "our DFT code", "cell": {"a": 5.459}, "sites": [["Zn", "4e", 0.2564, 0.2564, 0.2564], ["Se", "1a", 0, 0, 0], ["S", "3c", 0, 0.5, 0.5]], "starting_structure": "an ordered model of a disordered alloy, made by putting other elements into a structure from the Materials Project or the Crystallography Open Database and relaxing it with the learned potential PET-OMat"}, "defect_in_r²SCAN": {"supercell_vectors_Å": [[-5.459, -5.459, 5.459], [-5.459, 5.459, 5.459], [-5.459, 0.0, -10.918]], "the_16_nearest_atoms_from_the_guest_by_charge_Å": {"+1": [["Zn", 1.54, -1.48, -1.47], ["Zn", 1.56, 1.47, 1.5], ["Zn", -1.69, -1.47, 1.48], ["Zn", -1.72, 1.47, -1.48], ["Se", -0.02, 2.69, -2.67], ["Se", -0.01, -2.69, 2.7], ["Se", -0.05, -2.77, -2.74], ["S", 2.76, 0.01, -2.75], ["S", 2.76, -2.76, 0.01], ["S", 2.76, 2.77, 0.01], ["Se", -0.01, 2.77, 2.78], ["S", 2.77, 0.0, 2.8], ["S", -2.82, 2.77, 0.04], ["S", -2.84, -0.03, -2.76], ["S", -2.83, 0.01, 2.78], ["S", -2.83, -2.79, 0.0]], "0": [["Zn", 1.53, -1.46, -1.45], ["Zn", -1.53, -1.46, 1.45], ["Zn", 1.53, 1.45, 1.46], ["Zn", -1.53, 1.45, -1.46], ["S", -2.77, 0.0, 2.76], ["S", 2.77, 0.0, -2.76], ["Se", 0.0, 2.77, 2.77], ["S", 2.77, 2.77, 0.01], ["S", -2.77, 2.78, -0.01], ["Se", 0.0, -2.78, -2.77], ["Se", 0.0, 2.78, -2.77], ["S", -2.78, -2.78, 0.0], ["S", -2.78, -0.01, -2.78], ["Se", 0.01, -2.78, 2.77], ["S", 2.78, 0.0, 2.78], ["S", 2.78, -2.78, 0.0]]}}}, "notes": {"on all the methods": ["Charges from +4 to −1 were calculated, in a supercell of 48 atoms whose images lie 9.5 Å apart. There, at one mean-value k-point, away from Γ, VASP relaxed 46 defect structures with PBEsol, and then, with r²SCAN, the best at each charge that the defect held. A relaxation stops, often at its first step in the second functional, once it is predicted to gain under 4 meV more in the first or 8 meV in the second (16 after its first step), and that gain is counted. One that runs out of steps may have up to 50 meV left. The size correction (after Kumagai and Oba) uses a static permittivity of 8.8. Of the structures in PBEsol, 16 began from random distortions, at charges of +1 and 0. Where PBEsol left other forms near the best there, the lowest few were relaxed in r²SCAN too. Last, three in PBEsol began from the best structure of a nearby charge. That stage found no clearly lower state that is counted. Afterwards the best structure was relaxed again in r²SCAN with another net moment: 0 μB at +2. Such starting structures were picked by the spins that the search, a hybrid or a second code had found in a first pass, by close d orbitals, or by the next charge's new spin. That gave a lower state, in the first supercell by 0.34 eV at +2 (from 2 to 0 μB).", "An electron that might trap itself beside it wasn't sought.", "Only the nearest neighbours are listed, so longer bonds may be left out.", "Every value leaves out spin–orbit coupling, which in r²SCAN narrows the host's gap by 0.05 eV (2%).", "The host was relaxed with its symmetry kept. On a coarser k-mesh that both codes took, VASP's gap with the supercell's PAW files differs from our DFT code's in HSE06 by −0.020 eV (−0.7%), and in DD-RSH-CAM by −0.018 eV (−0.5%).", "DD-RSH-CAM's share of exact exchange comes from the electronic permittivity in r²SCAN, and wasn't made self-consistent. Fitted to the screening in the random-phase approximation on r²SCAN's bands, its inverse range is 1.28 Å⁻¹.", "The search can still miss a lower structure. In 91 settled defects of a random sample, twelve further random starting structures at each charge that they held lowered the least energy at some Fermi level by over 0.1 eV in 11, in r²SCAN's first supercell. The median of those falls was 0.4 eV (17% of the gap), and the largest 1.9 eV. Counting unstable charges too, 27 of 424 states fell by over 0.1 eV. This record's values include no such further random structures.", "To scale any error here, 0.1 eV is 3.3% of this crystal's gap in HSE06. The tests and other runs of ours that the methods' notes cite mostly used earlier builds of the programs."], "on r²SCAN": ["Aligned by the mean electrostatic potential, HSE06's valence-band top lies 0.42 eV below r²SCAN's, and its conduction-band bottom 0.22 eV above r²SCAN's, whose gap is 2.40 eV with the supercell's settings. Unless it is said below, a deep level stays put while those edges move, so its depth changes by that edge's shift.", "With r²SCAN, VASP also relaxed the states that are stable or nearly so in a larger supercell, of 96 atoms whose images lie 13.4 Å apart, and corrected them likewise. That changed their energies by −0.07 eV at +1 with the hole trapped and −0.01 eV at 0. One more state was run in that cell, but at a charge of +1 in a form that isn't r²SCAN's stable one, a carrier that was held in the first cell didn't stay localised there by our test, which can be too strict, so its energy is less sure. The results include those changes, while the structures and the relaxation that follows a capture are the first cell's. Any other charge takes the change of the nearest one that was repeated without a trapped carrier. Counting from the valence-band top, the first cell alone gave (+1/0) at 0.11 eV.", "At the level (+1/0) the hole is localised on a single Te (one with 4 Zn neighbours). Its energy is taken from the orbital that it empties, in the distorted cell with that orbital filled, since r²SCAN would spread it out, and moves with the valence-band top from r²SCAN to HSE06.", "At a charge of 0, it has 4 Zn at 2.57 Å, where S had 4 Zn at 2.34 Å. At a charge of +1 the defect has the localised hole. 37% of its orbital is on one Te, with 23% in all on two Se nearby. The Te's 4 bonds to Zn, of 2.57 Å, lengthen by between 0.03 and 0.13 Å.", "At a charge of +2 it or the atoms near it can rearrange, but the best such structure that was found misses being stable by 0.42 eV where it comes nearest: it has 3 Zn at 2.64 to 2.72 Å and 1 Se at 2.67 Å, where S had 4 Zn at 2.34 Å (of which 1 Zn is now 3.35 Å away), and lies 0.5 Å off the site, and one Zn atom has moved 0.7 Å away from the defect's site.", "These energies put the crystal 8 meV per atom above its competing phases of other formulas, which is within the functional's error, so it is taken as level with them, which narrows the chemical potentials' range or fixes them.", "The following capture's numbers are only for information, and aren't settled, since the carrier is loosely trapped, and in an earlier test in GaN such a one's emission came out 0.8 eV too low, or 23% of its gap. At a charge of +1 the defect can capture an electron from the conduction-band bottom, which frees 2.86 eV. The atoms then move, by 2.8 amu^½ Å in mass-weighted distance, and give 0.34 eV to phonons, so the emission peaks at 2.52 eV. Of that relaxation, 0.11 eV is the correction for the cell's size, mostly for the ions' polarisation beyond it. The motion and its forces are only those within the cell. By the forces that set off that motion, the phonons' mean energy is 23 meV, and so the Huang–Rhys factor is 15. That makes the band 0.21 eV wide at half its height in the cold, and 0.32 eV at 300 K. The two states' parabolas cross 4.6 eV up, which is the classical barrier to capture without light. Any error in HSE06's gap passes into these energies.", "The search stops at a charge of −1, though the defect may have room for more electrons. So a level may be missing, and the formation energy too high where the Fermi level is high. Runs beyond it were made, but some didn't settle or moved atoms too far out for this cell.", "These numbers aren't settled, and are only for information. With the Fermi level at the valence-band top, the formation energy came out at 1.28 eV at a charge of +3. In mid-gap the formation energy came out at 0.36 eV.", "With the Fermi level at the valence-band top, the formation energy is 3.00 eV at a charge of +4. By these runs that charge is never stable, and in a larger cell the defect may not keep it.", "At a charge of +1 the hole is no deeper than so loose a carrier can come out too deep, so it may not be localised at all. In GaN, two holes that spread as far over their neighbours as this one still came out about 0.2 eV too deep, or 6% of its gap, in the larger supercell. HSE06 often makes so wide a gap too narrow, by a few tenths of an eV or, in the widest, by over 2 eV, so levels may lie further from one edge or both than is given, and one just inside the true gap may be missed. The edges' error also passes into the formation energies of charged states, and of those with a shallow or localised carrier.", "The chemical potentials rest on energies at 0 K in r²SCAN, by our DFT code, of the elements, the host and any competing phases, each relaxed within its symmetry and searched for lower magnetic states in small cells. Those phases were picked from lists of known and predicted crystals by earlier calculations and learned potentials' estimates, so one may have been missed. Unmeasured cells that seem to be only the host with a little of the guest weren't counted.", "The formation energy depends only on the difference between the two chemical potentials, and other pairs may give the same."], "on HSE06": ["Our DFT code then relaxed the perfect cell and seven of the defect's structures in HSE06, on the same lattice. The perfect cell's atoms hardly moved. The valence-band top and the gap of 3.03 eV are HSE06's by our DFT code for the crystal's own cell, whose atoms were relaxed likewise, but on a k-mesh and with its symmetry kept. That hardly changed the gap.", "At each structure's end our DFT code searched for a lower electronic state, with the net spin free. The atoms were held in that search, so it can miss a state that is lower only once they have moved. For the states that count it found none more than 0.03 eV lower.", "With r²SCAN, VASP also relaxed the states that are stable or nearly so in a larger supercell, of 96 atoms whose images lie 13.4 Å apart, and corrected them likewise. That changed their energies by −0.07 eV at +1 and −0.01 eV at 0. One more state was run in that cell, but at a charge of +1 in a form that isn't r²SCAN's stable one, a carrier that was held in the first cell didn't stay localised there by our test, which can be too strict, so its energy is less sure. HSE06 wasn't run in that cell, and its energies at those charges are given the same changes. Any other charge takes the change of the nearest one that was repeated without a trapped carrier. Where its own hole is spread and not trapped, that state takes the change of the one without it.", "As the Fermi level rises through the gap, the defect's charge goes from +1 to 0. (+1/0) lies 0.02 eV above the valence-band top and 3.01 eV below the conduction-band bottom. No negative state was found to be stable in the gap.", "Counting from the valence-band top, the study from r²SCAN's energies, in the same gap, has (+1/0) at 0.17 eV. That study's energy at a charge of +1 isn't plain r²SCAN's, whose self-interaction tends to spread a carrier. The trapped hole's energy is taken from its orbital, as calculated in the same structure without that carrier.", "At a charge of 0, it has 4 Zn at 2.57 Å, where S had 4 Zn at 2.34 Å. At a charge of +1, with one unpaired electron and 44% of the atoms' spin on one Te, it has 4 Zn at 2.60 to 2.72 Å, where S had 4 Zn at 2.34 Å.", "At a charge of +2 it can rearrange, but the best such structure that was found misses being stable by 0.18 eV where it comes nearest: it has 1 Se at 2.63 Å and 3 Zn at 2.66 to 2.74 Å, where S had 4 Zn at 2.34 Å (of which 1 Zn is now 3.36 Å away), and lies 0.6 Å off the site, and one Zn atom has moved 0.7 Å away from the defect's site.", "The defect's own relaxation in HSE06 gained 0.73 eV at +4, 0.04 eV at +3, 0.01 eV at +2, 0.01 eV at +1 and 0.00 eV at 0.", "The search stops at a charge of −1, though the defect may have room for more electrons. So a level may be missing where the Fermi level is high. Runs beyond it were made, but some didn't settle or moved atoms too far out for this cell.", "The level (+1/0) lies so near the valence-band top that the charge +1 may not be stable. HSE06 often makes so wide a gap too narrow, by a few tenths of an eV or, in the widest, by over 2 eV, so levels may lie further from one edge or both than is given, and one just inside the true gap may be missed."], "on DD-RSH-CAM": ["Our DFT code then relaxed the perfect cell and seven of the defect's structures in DD-RSH-CAM, on the same lattice. The perfect cell's atoms hardly moved. The valence-band top and the gap of 3.71 eV are DD-RSH-CAM's by our DFT code for the crystal's own cell, whose atoms were relaxed likewise, but on a k-mesh and with its symmetry kept. That widened the gap by 0.01 eV. DD-RSH-CAM's share of exact exchange falls from 100% at short range to 18% at long range, which is the inverse of the crystal's electronic permittivity, and is half way between at 0.4 Å.", "At each structure's end our DFT code searched for a lower electronic state, with the net spin free. The atoms were held in that search, so it can miss a state that is lower only once they have moved. For the states that count it found none more than 0.03 eV lower.", "With r²SCAN, VASP also relaxed the states that are stable or nearly so in a larger supercell, of 96 atoms whose images lie 13.4 Å apart, and corrected them likewise. That changed their energies by −0.07 eV at +1 and −0.01 eV at 0. One more state was run in that cell, but at a charge of +1 in a form that isn't r²SCAN's stable one, a carrier that was held in the first cell didn't stay localised there by our test, which can be too strict, so its energy is less sure. DD-RSH-CAM wasn't run in that cell, and its energies at those charges are given the same changes. Any other charge takes the change of the nearest one that was repeated without a trapped carrier. Where its own hole is spread and not trapped, that state takes the change of the one without it.", "As the Fermi level rises through the gap, the defect's charge goes from +2 to +1, then 0. (+2/+1) lies 0.17 eV above the valence-band top and 3.53 eV below the conduction-band bottom. (+1/0) lies 0.36 eV above the valence-band top and 3.35 eV below the conduction-band bottom. No negative state was found to be stable in the gap.", "Counting from the valence-band top, the study from r²SCAN's energies, in HSE06's gap of 3.0 eV, has (+1/0) at 0.17 eV. That puts (+1/0) 2.86 eV below HSE06's conduction-band bottom. That study's energy at a charge of +1 isn't plain r²SCAN's, whose self-interaction tends to spread a carrier. The trapped hole's energy is taken from its orbital, as calculated in the same structure without that carrier.", "At a charge of 0, it has 4 Zn at 2.58 Å, where S had 4 Zn at 2.34 Å. At a charge of +1, with one unpaired electron and 48% of the atoms' spin on one Te, it has 4 Zn at 2.61 to 2.74 Å, where S had 4 Zn at 2.34 Å. At a charge of +2, it has 1 Se at 2.63 Å and 3 Zn at 2.68 to 2.76 Å, where S had 4 Zn at 2.34 Å (of which 1 Zn is now 3.33 Å away), and lies 0.5 Å off the site, and one Zn atom has moved 0.8 Å away from the defect's site.", "The defect's own relaxation in DD-RSH-CAM gained 0.93 eV at +4, 0.08 eV at +3, 0.04 eV at +2, 0.02 eV at +1 and 0.00 eV at 0.", "At a charge of +1 the defect can capture an electron from the conduction-band bottom, which frees 3.35 eV. The atoms then move, by 3.3 amu^½ Å in mass-weighted distance, and give 0.48 eV to phonons, so the emission peaks at 2.87 eV. Of that relaxation, 0.12 eV is the correction for the cell's size, mostly for the ions' polarisation beyond it. The motion and its forces are only those within the cell. By the forces that set off that motion, the phonons' mean energy is 23 meV, and so the Huang–Rhys factor is 21. That makes the band 0.25 eV wide at half its height in the cold, and 0.38 eV at 300 K. The two states' parabolas cross 4.3 eV up, which is the classical barrier to capture without light. Any error in DD-RSH-CAM's gap passes into these energies. Stiff modes rule the phonons' mean energy, so the Huang–Rhys factor is a lower bound. This hybrid's light, as it's calculated here, wasn't checked against measurement. In r²SCAN a carrier at a charge of +1 didn't stay localised in the larger supercell. The hybrid wasn't run there, so the first cell's small size may be what holds its own, and this capture's numbers are less sure.", "That near the valence-band top, and at so high a charge, (+2/+1) may not lie in the gap at all, given the error of the correction for the cell's size. The search stops at a charge of −1, though the defect may have room for more electrons. So a level may be missing where the Fermi level is high. Runs beyond it were made, but some didn't settle or moved atoms too far out for this cell.", "The charge +1 is stable by only 0.09 eV, which is within this method's error, so it may not be stable at all."]}, "run_times": ["HSE06 single point, with a search for lower states, in our DFT code (48 atoms): 111 s on 8 vCPUs (AMD EPYC).", "HSE06 relaxation, with a search for lower states, in our DFT code, 9 runs (48 atoms): 55 to 721 s each on 8 vCPUs (AMD EPYC, Intel Xeon).", "HSE06 band edges of the host in our DFT code (8 atoms): 5 s on 16 vCPUs (AMD EPYC).", "HSE06 relaxation of the host's own cell in our DFT code (8 atoms): 12 s on 8 vCPUs (AMD EPYC).", "HSE06 band edges of the host in our DFT code (8 atoms): 9 s on 8 vCPUs (AMD EPYC).", "DD-RSH-CAM single point, with a search for lower states, in our DFT code, 2 runs (48 atoms): 63 to 128 s each on 8 vCPUs (AMD EPYC).", "DD-RSH-CAM relaxation, with a search for lower states, in our DFT code, 9 runs (48 atoms): 63 to 735 s each on 8 vCPUs (AMD EPYC, Intel Xeon).", "DD-RSH-CAM band edges of the host in our DFT code (8 atoms): 8 s on 16 vCPUs (AMD EPYC).", "DD-RSH-CAM relaxation of the host's own cell in our DFT code (8 atoms): 11 s on 8 vCPUs (AMD EPYC).", "DD-RSH-CAM band edges of the host in our DFT code (8 atoms): 12 s on 8 vCPUs (AMD EPYC).", "HSE06 single point of a reference in our DFT code, 2 runs (3 to 32 atoms): 22 to 44 s each on 8 vCPUs (AMD EPYC).", "r²SCAN single point, with a search for lower states, in our DFT code, 3 runs (48 atoms): 29 to 52 s each on 8 vCPUs (AMD EPYC).", "r²SCAN single point of a reference in our DFT code, 2 runs (3 to 32 atoms): 7 to 20 s each on 8 vCPUs (AMD EPYC, Intel Xeon)."]}